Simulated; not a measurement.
{"formula": "ZrGe2", "space_group": "Cmcm", "property": "electron–phonon coupling and superconductivity", "method": {"name": "Harmonic phonons and their coupling to the electrons by linear response in r²SCAN, without spin–orbit coupling, and then the isotropic Eliashberg equations, with an assumed μ* of 0.13, the conventional value (arXiv:cond-mat/9604124), which we take at the phonons' root mean square energy", "program": "dft", "known_error": "In our tests on 39 superconductors it gave 0.3 to 5.5 times the measured transition temperature, and typically 1.3 times, on 20 its λ was typically 1.5 times the value inferred from experiment, and a few metals that hardly superconduct, or don't, got transitions of up to 12 K."}, "notes": ["The mesh of phonons stands for a supercell 11 Å wide. The electrons' smearing of 0.4 eV, with which the phonons were calculated, can hide a weak charge-density wave. For the sums over the Fermi surface, the phonons and their coupling were interpolated onto a much denser mesh.", "A transition temperature of zero means that none was found down to 0.1 K."], "caution": "Some of these results are doubtful; see the notes after them.", "structure": {"cell": {"a": 3.815, "b": 15.235, "c": 3.77}, "sites": [["Zr", "4c", 0, 0.1062, 0.25], ["Ge", "4c", 0, 0.4425, 0.25], ["Ge", "4c", 0, 0.7496, 0.25]], "relaxed_in": "r²SCAN", "starting_structure": "a measured one from the Crystallography Open Database"}, "values": {"electron_phonon_coupling_lambda": 0.3, "lambda_by_the_element_that_moves": {"Zr": 0.11, "Ge": 0.19}, "three_lowest_branches_share_of_lambda_percent": 16, "most_strongly_coupled_share_of_the_zone_that_gives_half_of_lambda_percent": 28, "superconducting_temperature_K": 0.0, "superconducting_temperature_at_other_mu_star_K": {"0.10": 0.11, "0.16": 0}, "superconducting_temperature_anisotropic_K": 0.0, "sommerfeld_coefficient_with_phonon_enhancement_mJ_per_K2_per_mol_of_formula_units": 2.3, "states_of_both_spins_at_fermi_level_per_eV_per_atom": 0.25, "plasma_energy_eV": 3.6, "root_mean_square_fermi_speed_1e6_m_per_s": 0.59, "coupling_weighted_logarithmic_mean_phonon_energy_meV": 20, "coupling_weighted_root_mean_square_phonon_energy_meV": 22, "lambda_times_mean_square_phonon_energy_meV2": 140, "phonon_energy_below_which_half_of_lambda_lies_meV": 22, "highest_phonon_energy_meV": 32}, "measured": ["Measured: superconducting temperature 0.3 K (oC12 (ZrSi2))."], "ground_state": {"method": "r²SCAN", "program": "dft", "energy_above_hull_meV_per_atom": 0, "magnetic_order": "none"}, "notes_on_the_results": {"notes": ["With an eighth of the points on the mesh for the Fermi surface, λ comes out 7% lower. The density of states on the mesh for the Fermi surface is 3% above the converged one, so λ is probably about as much too high. The figure that is given for the states at the Fermi level is the converged one, and not the mesh's. The phonons' own mesh wasn't refined. The phonons were calculated directly at none of the wavevectors that would double the primitive cell, so an instability there could be missed."]}, "run_times": {"this_property": ["r²SCAN single point, 2 runs (6 atoms): 5 s (72 k-points) and 13 s (800 k-points) on 4 vCPUs (AMD EPYC).", "r²SCAN relaxation (6 atoms, 384 k-points, 5 steps): 17 s on 4 vCPUs (AMD EPYC).", "r²SCAN DFPT electron–phonon coupling with its ground state, Boltzmann resistivity and Eliashberg equations (6 atoms, 405 k-points, 15-point q-mesh, 7,680-point fine k- and q-mesh): 60 min on 60 vCPUs (Intel Xeon).", "Together these used 60 vCPU-hours."]}}